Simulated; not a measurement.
{"formula": "Ni(NH3)4(NO2)2", "space_group": "C2/m", "property": "magnetic ground state among collinear orders", "method": {"name": "r²SCAN+U+rVV10 (U = 2.4 eV on Ni)", "program": "dft", "known_error": "On oxides and halides with a U in our tests, it told rightly whether a magnet has a net moment or is an antiferromagnet in 158 of 184, missed measured ordered moments by 0.3 μB on average, and gave an order to 10 of 11 that really have none. Its competing phases and elements may have used any of our builds. Put on one zero, their energies agreed within 0.13 meV per atom in nine of ten, but about one magnetic run in fifty ended in another state."}, "notes": ["The moments are spins alone, and a site's is that within a sphere whose radius is about 0.4 of its atom's shortest bond.", "A label such as N1 counts that element's sites, in the structure's order.", "In our tests on oxides of divalent Mn or Ni, the gap in r²SCAN with a U was mostly too narrow, by up to 1.8 eV."], "caution": "Some of these results are doubtful; see the notes after them.", "values": {"magnetic_order": "ferromagnetic", "kind_of_order_is_decided_in_this_method": false, "net_moment_μB_per_formula_unit": 2.0, "magnetisation_T": 0.13, "site_moments_μB": {"Ni": 1.66, "N1": 0.03}, "list_of_orders": [{"order": "spins opposed in none of the Ni–Ni pairs at 5.79 Å and half at 6.25 Å", "energy_meV_per_magnetic_atom": -0.6}, {"order": "spins opposed in all of the Ni–Ni pairs at 5.79 Å and half at 6.25 Å", "energy_meV_per_magnetic_atom": -0.6}, {"order": "spins opposed in all of the Ni–Ni pairs at 5.79 Å and all at 6.25 Å", "energy_meV_per_magnetic_atom": -0.2}, {"order": "spins opposed in none of the Ni–Ni pairs at 5.79 Å and all at 6.25 Å", "energy_meV_per_magnetic_atom": -0.1}, {"order": "parallel spins", "energy_meV_per_magnetic_atom": 0}]}, "structure": {"cell": {"a": 10.584, "b": 6.643, "c": 5.79, "beta": 115.07}, "sites": [["Ni", "2a", 0, 0, 0], ["O", "4i", 0.2157, 0, 0.7957], ["O", "4i", 0.3078, 0, 0.2031], ["N", "4i", 0.2007, 0, 0.9999], ["N", "8j", 0.0651, 0.2286, 0.2777], ["H", "8j", 0.0159, 0.3195, 0.7387], ["H", "8j", 0.1087, 0.175, 0.4595], ["H", "8j", 0.1377, 0.3189, 0.2577]], "relaxed_in": "r²SCAN+U+rVV10 (U = 2.4 eV on Ni)", "starting_structure": "a measured one, of the deuterated compound, from the Crystallography Open Database"}, "ground_state": {"method": "r²SCAN+U+rVV10", "program": "dft", "energy_above_hull_meV_per_atom": 196}, "notes_on_the_results": {"notes": ["By their coarse meshes of k-points, the list's energies can be several meV off.", "The lowest orders that were compared lie within 1 meV per magnetic atom of each other, so in this method the crystal would order only below about 10 K, if at all, unless other pairs of spins couple more strongly.", "Learned potentials relaxed some other structures of this formula and put them higher, and DFT didn't calculate them, so one may still be lower.", "The magnetic order is undecided, since the lowest states are too close to rank with confidence. One of them has opposed spins and no net moment, and the values are for another.", "No state is clearly lower than this one, of those found from seven collinear starts. The list's distances and energies, per Ni, are from rougher runs with fewer k-points, on the structure relaxed from parallel spins. With the full k-points, and relaxed only where that promised a gain, the best other state lies 0.6 meV per Ni lower. That is so slight that parallel spins are shown by convention. The gap depends on the order: in r²SCAN+U+rVV10 and on the same k-points, another state, with opposed spins and no net moment, has a gap that is 0.09 eV wider. In the rougher runs, an opposed order at −0.2 meV per Ni has a gap in r²SCAN+U+rVV10 that is 0.15 eV wider than parallel spins'. The list leaves out further states, from +0.1 up."]}}